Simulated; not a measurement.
{"property": "formation energy and charge levels of a defect in a 2D semiconductor or insulator", "host": "monolayer GaS (GaSe type)", "formula": "GaS", "defect": "an adatom of Ru", "symbol": "Ru_ad", "series": ["Adatoms on monolayer GaS, with what is put in changing", "Monolayers with Ru as an adatom, with the host changing"], "method": "Plane-wave PAW DFT in our DFT code, on a free-standing monolayer that repeats only in its plane, with no symmetry and no vibrations. r²SCAN+rVV10 made 112 rough relaxations in a cell of 48 sites at one k-point, from different sites, remade bonds, random moves and net spins, and from the lowest neutral shapes among 120 relaxations in a learned potential. The search had no starts from the learned potential PET-MAD. In 3,051 other cases its starts gave a neutral form over 0.1 eV (4% of a typical gap) below the other first starts' in 1.0%, and such a form of another defect in 2.4%. That test covered only neutral states. r²SCAN+rVV10 relaxed the lowest few at each charge in the main cell of 144 sites at Γ, and HSE06, which has no dispersion here, relaxed the lowest few of those, and each charge's shape at the next. r²SCAN+rVV10 also tried HSE06's lowest. rev-vdW-DF2 relaxed only r²SCAN+rVV10's lowest, or failing that HSE06's. Each of these three functionals has its own lattice, which is held. Forces were brought under 0.025 eV/Å. The charges from −2 to +2 were tried. The screened hybrid is a single point on HSE06's structure. It is r²SCAN with a share of exact exchange that follows the sheet's calculated screening, from 15% at short range to 100% at long range. Spin–orbit coupling is only in the values that name it, which are single points with any moment along the normal. Each listed charge's lowest state in the main cell was tested by our DFT code's search for lower electronic states. A charged cell is corrected to a lone defect by our own form of the dielectric-slab correction (after Komsa and others, Phys. Rev. X 4, 031044), with r²SCAN+rVV10's static polarisabilities and the far atoms' potentials.", "lab_check_and_known_error": "This kind missed its lab check for levels, sites and ionisation energies, and passed it for the type of doping. The levels were measured by tunnelling in Mo and W dichalcogenides on substrates, while these sheets are free, and are themselves uncertain by 0.1 to 0.35 eV. With spin–orbit shifts added, HSE06's one-electron levels missed 21 measured depths by 0.30 eV on average (14% of the gap, against a mark of 10%), mostly by being shallower, and ordered 87% of clearly different pairs rightly. Its charge transition levels missed 12 by 0.29 eV (15%), the screened hybrid's by 0.27 (14%), and both ordered only 55% rightly. HSE06 had the measured type of doping in 24 of 26 cases, and the site, shape or spin in 10 of 14, some of them measured on thicker crystals, and two hosts' ionisation energies missed by 3% on average. Before doubtful measurements were set aside those were 25 of 29, 10 of 15 and, for three hosts, 6%. No formation energy was checked against a measurement. In r²SCAN+rVV10, and mostly in Mo and W dichalcogenides, a cell about twice as large moved formation energies and levels by 0.02 eV on average (under 1% of the mean energy or gap), though a shallow carrier's can move by 0.2. In that functional VASP repeated 49 formation energies to 0.02 eV on average (0.7% of their mean size), and 99 levels to under 0.01 eV (0.3% of the gap). In 59 cases from across this kind, a search with three times the starts found an HSE06 state that was over 0.1 eV lower (4% of a typical gap) at 10 of 195 charges, by up to 0.85 eV, though at none in a Mo or W dichalcogenide.", "definitions": "A defect counts as named while its guests stay near their sites and no other atom leaves its own by most of a bond. Other defects of the same atoms, such as swaps, weren't searched in full. Charge transition levels are thermodynamic, between the lowest shapes and spins found at each charge, and include the weakly screened energy of charging a sheet in vacuum. Of the band gaps, only the screened hybrid's and G₀W₀'s have that energy too, so a level just beyond another method's edge (a negative depth) can be inside a free sheet's gap. The screened hybrid's depths can be a few tenths of an eV too large, as its gap is mostly wider than G₀W₀'s and lacks spin–orbit coupling. A substrate or a dielectric would narrow the gap, and make donors and acceptors shallower. A carrier spreads over the cell if its mean weight on the outer half of the atoms is over 60% of that on all. A charge that is only such a carrier isn't counted, and a method that doesn't hold a charge has no value for its levels. A defect that is positive at mid-gap acts as a donor, and one that is negative as an acceptor, while a neutral one may still be a deep trap. There two charges are given where a level lies within 0.1 eV, and a neutral defect's spread carrier counts as given up. The screening length is 2π times the in-plane polarisability. One-electron levels are Kohn–Sham eigenvalues above that method's valence band, aligned by the far atoms with no charge correction. They're among the ten bands on either side of the last filled one, less those that spread over the cell. Without spin or spin–orbit coupling each holds two electrons. HSE06's solid reservoirs have r²SCAN+rVV10's cells, which are scaled to its own minimum unless they hold layers, chains or molecules. In a limit that is rich in one of the host's elements, the monolayer sets the other's, and no further compound is considered. A method in which the monolayer is unstable against its elements has no such limits. Heights count from the bent sheet, and nearest atoms are in Å from the defect's middle, with z along the normal. Moments are Hirshfeld's. A small v is a vacancy.", "notes": ["HSE06 suits metals poorly, so its formation energies that rest on metallic Ru are less sure, though the levels don't rest on that. In HSE06, r²SCAN+rVV10 and rev-vdW-DF2 that metal has a cohesion of about 5.3, 6.7 and 7.2 eV an atom.", "Ru_ad(+2) has another spin within 0.05 eV in HSE06, so its spin is undecided.", "Ru_ad(+1) is counted, in r²SCAN+rVV10 and the runs that start from it, with a net spin of 1 μB and another shape. There: One S lies 0.82 Å outwards and 0.57 Å sideways from a site of S, with 1 Ru at 2.12 Å and 1 Ga at 2.35 Å. From it, that site's other neighbours are 2 Ga at 3.15 Å. One Ru lies 0.44 Å beyond the sheet's outer plane of atoms, with 3 S at 2.12 and 2.44 (×2) Å and 3 Ga at 2.45 (×2) and 3.21 Å.", "In the screened hybrid the charge -2 is stable over less than 0.15 eV, which is within the method's error."], "host_values": {"lattice_constants_Å": {"HSE06": [3.598], "r²SCAN+rVV10": [3.577], "rev-vdW-DF2": [3.61]}, "bonds_in_HSE06_Å": {"Ga–S": [2.33], "Ga–Ga": [2.46]}, "band_gap_eV": {"HSE06": 3.24, "screened hybrid": 4.29, "r²SCAN+rVV10": 2.81, "rev-vdW-DF2": 2.43, "r²SCAN+rVV10 with spin–orbit coupling": 2.8, "G₀W₀ from r²SCAN, on HSE06's structure": 4.25}, "valence_band_from_the_vacuum_eV": {"HSE06": -6.78, "screened hybrid": -7.34, "r²SCAN+rVV10": -6.49, "rev-vdW-DF2": -6.45, "r²SCAN+rVV10 with spin–orbit coupling": -6.49}, "static_screening_length_in_r²SCAN+rVV10_Å": 32.8, "carriers_trapped_by_the_perfect_sheet": {"about": "In the same cells and methods, the sheet with no defect was searched for a pair of holes or of electrons that traps itself, from joined atoms and broken bonds, and in HSE06 for a single carrier, from a few distortions. A positive depth means that they are lower trapped than in the band, and a negative one that the state is metastable. No barrier to trapping was calculated, and none of this was checked against a measurement.", "states": [{"carriers": "two electrons", "structure_in_HSE06": "Of the host's atoms, these have drawn together: Ga–Ga from 4.36 to 2.71 Å. Of the host's atoms, these have drawn apart: Ga–S from 2.33 to 3.26 Å and Ga–S from 2.33 to 3.27 Å.", "transition": "(0/-2)", "below_the_conduction_band_eV": {"HSE06": -0.64, "screened hybrid": -0.13, "r²SCAN+rVV10": -0.77}}, {"carriers": "a hole", "structure_in_HSE06": "No bond is made or broken. The largest moment is 0.12 μB, on Ga.", "transition": "(+1/0)", "above_the_valence_band_eV": {"HSE06": -0.27, "screened hybrid": 0.25}}, {"carriers": "two holes", "structure_in_HSE06": "Of the host's atoms, these have drawn apart: Ga–Ga from 2.46 to 4.32 Å.", "transition": "(+2/0)", "above_the_valence_band_eV": {"HSE06": -0.43, "screened hybrid": 0.01, "r²SCAN+rVV10": -0.83}}]}, "formation_energy_eV_per_formula_unit": {"HSE06": -1.55, "r²SCAN+rVV10": -1.46, "rev-vdW-DF2": -1.28}}, "formation_energy_when_neutral_eV": {"from hcp Ru": {"HSE06": 3.35, "r²SCAN+rVV10": 3.95, "rev-vdW-DF2": 3.94}}, "energy_released_as_the_free_neutral_atom_joins_the_sheet_eV": {"HSE06": 1.92, "r²SCAN+rVV10": 2.72, "rev-vdW-DF2": 3.22}, "charge_with_the_Fermi_level_at_mid_gap": {"HSE06": "0", "screened hybrid": "0", "r²SCAN+rVV10": "0", "rev-vdW-DF2": "0"}, "charges_stable_within_the_gap": {"HSE06": [1, 0, -1], "screened hybrid": [1, 0, -1, -2]}, "charge_transition_levels": [{"transition": "(+2/+1)", "from_the_vacuum_eV": {"HSE06": -7.51, "screened hybrid": -7.56, "r²SCAN+rVV10": -7.44, "rev-vdW-DF2": -7.93, "r²SCAN+rVV10 with spin–orbit coupling": -7.44}, "above_the_valence_band_eV": {"HSE06": -0.73, "screened hybrid": -0.22, "r²SCAN+rVV10": -0.95, "rev-vdW-DF2": -1.48, "r²SCAN+rVV10 with spin–orbit coupling": -0.95}, "below_the_conduction_band_eV": {"HSE06": 3.97, "screened hybrid": 4.52, "r²SCAN+rVV10": 3.75, "rev-vdW-DF2": 3.91, "r²SCAN+rVV10 with spin–orbit coupling": 3.75}, "notes_on_the_results": {"caution": ["In HSE06 and the screened hybrid the perfect sheet's own level for trapped holes is deeper than this one or within 0.2 eV of it, so in this step the defect holds them little better, if at all. At the charge +1, r²SCAN+rVV10 has another shape or spin than HSE06, and rev-vdW-DF2 starts from that."]}}, {"transition": "(+1/0)", "caution": "Some of these results are doubtful; see the notes after them.", "from_the_vacuum_eV": {"HSE06": -5.74, "screened hybrid": -5.88, "r²SCAN+rVV10": -6.06, "rev-vdW-DF2": -5.96, "r²SCAN+rVV10 with spin–orbit coupling": -6.06}, "above_the_valence_band_eV": {"HSE06": 1.04, "screened hybrid": 1.46, "r²SCAN+rVV10": 0.43, "rev-vdW-DF2": 0.49, "r²SCAN+rVV10 with spin–orbit coupling": 0.43}, "below_the_conduction_band_eV": {"HSE06": 2.2, "screened hybrid": 2.83, "r²SCAN+rVV10": 2.37, "rev-vdW-DF2": 1.94, "r²SCAN+rVV10 with spin–orbit coupling": 2.37}, "notes_on_the_results": {"caution": ["At the charge +1, r²SCAN+rVV10 has another shape or spin than HSE06, and rev-vdW-DF2 starts from that."]}}, {"transition": "(0/-1)", "from_the_vacuum_eV": {"HSE06": -4.43, "screened hybrid": -4.4, "r²SCAN+rVV10": -4.49, "rev-vdW-DF2": -4.84, "r²SCAN+rVV10 with spin–orbit coupling": -4.49}, "above_the_valence_band_eV": {"HSE06": 2.35, "screened hybrid": 2.94, "r²SCAN+rVV10": 2.0, "rev-vdW-DF2": 1.61, "r²SCAN+rVV10 with spin–orbit coupling": 2.0}, "below_the_conduction_band_eV": {"HSE06": 0.89, "screened hybrid": 1.36, "r²SCAN+rVV10": 0.8, "rev-vdW-DF2": 0.82, "r²SCAN+rVV10 with spin–orbit coupling": 0.8}}, {"transition": "(-1/-2)", "from_the_vacuum_eV": {"HSE06": -3.08, "screened hybrid": -3.09, "r²SCAN+rVV10": -3.16, "rev-vdW-DF2": -3.52, "r²SCAN+rVV10 with spin–orbit coupling": -3.16}, "above_the_valence_band_eV": {"HSE06": 3.7, "screened hybrid": 4.25, "r²SCAN+rVV10": 3.33, "rev-vdW-DF2": 2.92, "r²SCAN+rVV10 with spin–orbit coupling": 3.33}, "below_the_conduction_band_eV": {"HSE06": -0.46, "screened hybrid": 0.05, "r²SCAN+rVV10": -0.53, "rev-vdW-DF2": -0.49, "r²SCAN+rVV10 with spin–orbit coupling": -0.53}, "notes_on_the_results": {"caution": ["In HSE06 and the screened hybrid the perfect sheet's own level for trapped electrons is deeper than this one or within 0.2 eV of it, so in this step the defect holds them little better, if at all."]}}], "agreement_of_the_methods": "HSE06, r²SCAN+rVV10 and rev-vdW-DF2 agree on the sign of the formation energy from the elements, and span 0.60 eV, or 15% of the largest. HSE06, screened hybrid, r²SCAN+rVV10 and rev-vdW-DF2 agree on its charge at mid-gap. From the vacuum, the 4 functionals' (+2/+1) levels span 0.49 eV, or 15% of HSE06's gap. From the vacuum, the 4 functionals' (+1/0) levels span 0.32 eV, or 10% of HSE06's gap. From the vacuum, the 4 functionals' (0/-1) levels span 0.44 eV, or 14% of HSE06's gap. From the vacuum, the 4 functionals' (-1/-2) levels span 0.44 eV, or 14% of HSE06's gap.", "states": [{"charge": 2, "method": "HSE06", "net_spin_μB": 4, "structure": "One Ru lies 1.34 Å beyond the sheet's outer plane of atoms, in a hollow, with 3 S at 2.38 and 2.48 (×2) Å.", "largest_moments_μB": ["Ru 3.14", "S 0.21", "S 0.12", "S 0.12"], "Bader_charges_e": ["Ru +0.91"], "one_electron_levels_in_the_gap_eV": {"HSE06": ["2.50: up, empty, 45% on Ru, 29% on Ga, 26% on S", "2.94: up, empty, 61% on Ga, 37% on S", "2.98: up, empty, 61% on Ga, 37% on S", "1.05 (×2): down, empty, 74% on Ru, 18% on S, 8% on Ga", "1.34: down, empty, 63% on Ru, 22% on S, 15% on Ga", "1.82: down, empty, 65% on Ru, 19% on S, 16% on Ga", "2.97 (×2): down, empty, 58% on Ga, 35% on S, 7% on Ru", "3.02: down, empty, 61% on Ga, 38% on S"], "r²SCAN+rVV10 with spin–orbit coupling": ["0.37: empty", "0.45: empty", "0.78: empty", "1.36: empty", "2.08: empty", "2.52 (×2): empty", "2.55 (×2): empty", "2.58: empty", "2.77 (×2): empty", "2.80: empty"]}, "charge_correction_eV": 3.34, "nearest_atoms": ["Ru 0.00 0.00 3.55", "S 1.67 0.97 2.15", "S -0.15 -2.06 2.18", "S -1.87 0.90 2.19", "Ga 1.76 -1.18 1.06", "Ga -0.15 2.12 1.06", "Ga -2.02 -1.16 1.03"], "next_states_found": [{"higher_by_eV": {"HSE06": 0.03}, "net_spin_μB": 0, "structure": "One Ru lies 1.28 Å beyond the sheet's outer plane of atoms, in line with a site of Ga along the normal, with 3 S at 2.31 Å and 1 Ga at 2.75 Å. The sheet bends by 0.2 Å across the cell."}, {"higher_by_eV": {"HSE06": 0.13}, "net_spin_μB": 4, "structure": "One Ru lies 1.43 Å beyond the sheet's outer plane of atoms, in line with a site of Ga along the normal, with 3 S at 2.47 Å and 1 Ga at 2.79 Å. The sheet bends by 0.1 Å across the cell."}]}, {"charge": 1, "method": "HSE06", "net_spin_μB": 3, "structure": "One Ru lies 1.48 Å beyond the sheet's outer plane of atoms, in line with a site of Ga along the normal, with 3 S at 2.50 Å and 1 Ga at 2.79 Å.", "largest_moments_μB": ["Ru 2.59", "S 0.08", "S 0.08", "S 0.08"], "Bader_charges_e": ["Ru +0.60"], "one_electron_levels_in_the_gap_eV": {"HSE06": ["3.02: up, empty, 42% on Ga, 30% on S, 28% on Ru", "3.13: up, empty, 61% on Ga, 39% on S", "0.01: down, filled, 41% on S, 36% on Ru, 23% on Ga", "2.46: down, empty, 66% on Ru, 22% on S, 12% on Ga", "3.02 (×2): down, empty, 41% on Ru, 35% on Ga, 24% on S", "3.17 (×2): down, empty, 52% on Ga, 36% on S, 12% on Ru"], "r²SCAN+rVV10 with spin–orbit coupling": ["0.02: filled", "0.83: empty", "0.94: empty", "1.24: empty", "2.45: empty", "2.51: empty", "2.69 (×2): empty", "2.79: empty"]}, "charge_correction_eV": 0.87, "nearest_atoms": ["Ru 0.00 0.00 3.70", "S 0.00 2.00 2.20", "S -1.74 -1.00 2.19", "S 1.74 -1.00 2.19", "Ga 0.00 0.00 0.91"], "next_states_found": [{"higher_by_eV": {"HSE06": 0.09}, "net_spin_μB": 3, "structure": "One Ru lies 1.52 Å beyond the sheet's outer plane of atoms, in a hollow, with 3 S at 2.54 Å."}, {"higher_by_eV": {"HSE06": 0.3}, "net_spin_μB": 1, "structure": "One Ru lies 1.16 Å beyond the sheet's outer plane of atoms, in line with a site of Ga along the normal, with 3 S at 2.35 (×2) and 2.48 Å and 1 Ga at 2.44 Å."}]}, {"charge": 0, "method": "HSE06", "net_spin_μB": 2, "structure": "One Ru lies 0.40 Å beyond the sheet's outer plane of atoms, in a hollow, with 3 S at 2.19 and 2.50 (×2) Å and 3 Ga at 2.41 (×2) and 3.06 Å. Of the host's atoms, these have drawn apart: Ga–S from 2.33 to 3.00 Å (×2).", "largest_moments_μB": ["Ru 1.56", "S 0.21", "S 0.06", "S 0.06"], "Bader_charges_e": ["Ru +0.15"], "one_electron_levels_in_the_gap_eV": {"HSE06": ["0.05 (×2): up, filled, 54% on S, 31% on Ga, 15% on Ru", "0.63: up, filled, 52% on S, 34% on Ru, 13% on Ga", "0.09: down, filled, 51% on S, 30% on Ru, 19% on Ga", "0.17: down, filled, 41% on S, 36% on Ga, 24% on Ru", "0.40: down, filled, 53% on Ru, 31% on S, 15% on Ga", "2.60: down, empty, 60% on Ru, 22% on S, 18% on Ga", "2.97: down, empty, 41% on Ru, 30% on S, 28% on Ga"], "r²SCAN+rVV10 with spin–orbit coupling": ["0.09 (×2): filled", "0.17: filled", "0.22: filled", "0.61: filled", "0.81: filled", "1.70: empty", "2.26: empty", "2.72: empty"]}, "nearest_atoms": ["Ru 0.00 0.00 2.79", "S 1.88 1.09 3.06", "Ga 1.38 -1.28 1.28", "Ga -0.41 1.84 1.28", "S -0.56 -2.40 2.41", "S -2.36 0.72 2.41", "Ga -2.29 -1.32 1.25"], "next_states_found": [{"higher_by_eV": {"HSE06": 0.06}, "net_spin_μB": 0, "structure": "One S lies 0.93 Å outwards and 0.56 Å sideways from a site of S, with 1 Ru at 2.11 Å and 1 Ga at 2.32 Å. From it, that site's other neighbours are 2 Ga at 3.19 Å. One Ru lies 0.38 Å beyond the sheet's outer plane of atoms, with 3 S at 2.11 and 2.50 (×2) Å and 3 Ga at 2.38 (×2) and 3.16 Å."}, {"higher_by_eV": {"HSE06": 0.13}, "net_spin_μB": 2, "structure": "One Ru lies 0.94 Å beyond the sheet's outer plane of atoms, in line with a site of Ga along the normal, with 1 Ga at 2.28 Å and 3 S at 2.34 and 2.44 (×2) Å. Of the host's atoms, these have drawn apart: Ga–S from 2.33 to 2.98 Å."}]}, {"charge": -1, "method": "HSE06", "net_spin_μB": 1, "structure": "One S lies 0.86 Å outwards and 0.53 Å sideways from a site of S, with 1 Ru at 2.19 Å and 1 Ga at 2.25 Å. From it, that site's other neighbours are 2 Ga at 3.10 Å. One Ru lies 0.32 Å beyond the sheet's outer plane of atoms, in a hollow, with 3 S at 2.19 and 2.52 (×2) Å and 3 Ga at 2.34 (×2) and 2.92 Å.", "largest_moments_μB": ["Ru 0.75", "S 0.16"], "Bader_charges_e": ["S -0.71", "Ru -0.06"], "one_electron_levels_in_the_gap_eV": {"HSE06": ["0.06 (×2): up, filled, 64% on S, 35% on Ga", "0.10: up, filled, 37% on S, 36% on Ru, 27% on Ga", "0.56: up, filled, 38% on S, 36% on Ga, 25% on Ru", "0.76: up, filled, 54% on Ru, 27% on S, 19% on Ga", "0.97: up, filled, 59% on Ru, 30% on S, 11% on Ga", "1.43: up, filled, 46% on S, 42% on Ru, 12% on Ga", "0.06 (×2): down, filled, 64% on S, 36% on Ga", "0.49: down, filled, 41% on Ru, 37% on S, 22% on Ga", "0.65: down, filled, 38% on S, 37% on Ga, 25% on Ru", "1.03: down, filled, 56% on Ru, 23% on S, 20% on Ga", "1.29: down, filled, 63% on Ru, 27% on S, 10% on Ga"], "r²SCAN+rVV10 with spin–orbit coupling": ["0.05 (×4): filled", "0.19: filled", "0.48: filled", "0.55: filled", "0.60: filled", "0.94: filled", "1.13: filled", "1.22: filled", "1.54: filled", "1.58: filled", "2.73: empty"]}, "charge_correction_eV": 0.79, "nearest_atoms": ["S 0.92 0.53 3.26", "Ru -0.92 -0.53 2.70", "Ga 2.21 1.28 1.58", "Ga 0.44 -1.79 1.27", "Ga -1.34 1.27 1.27", "S -1.52 -2.97 2.54", "S -3.34 0.17 2.54", "Ga -3.15 -1.82 1.33", "S 4.19 0.25 2.36", "S 2.31 3.50 2.36", "S -1.35 3.40 2.35", "S 2.26 -2.87 2.35"]}, {"charge": -2, "method": "HSE06", "net_spin_μB": 0, "structure": "One Ru lies 0.16 Å beyond the sheet's outer plane of atoms, in a hollow, with 3 Ga at 2.25 and 2.45 (×2) Å and 2 S at 2.30 Å. Of the host's atoms, these have drawn apart: Ga–S from 2.33 to 3.24 Å (×2). The sheet bends by 0.2 Å across the cell.", "Bader_charges_e": ["Ru -0.25"], "one_electron_levels_in_the_gap_eV": {"HSE06": ["0.07: filled, 63% on S, 37% on Ga", "0.14: filled, 64% on S, 35% on Ga", "0.19: filled, 64% on S, 36% on Ga", "0.43: filled, 39% on Ru, 36% on Ga, 24% on S", "1.19: filled, 37% on Ru, 35% on Ga, 28% on S", "1.24: filled, 51% on Ru, 30% on S, 19% on Ga", "1.30: filled, 69% on Ru, 18% on S, 13% on Ga", "1.72: filled, 48% on S, 37% on Ru, 15% on Ga", "3.20: empty, 64% on Ga, 35% on S"], "r²SCAN+rVV10 with spin–orbit coupling": ["0.06 (×2): filled", "0.14 (×2): filled", "0.18 (×2): filled", "0.44 (×2): filled", "1.13 (×2): filled", "1.30 (×2): filled", "1.54 (×2): filled", "1.76 (×2): filled", "2.74 (×2): empty"]}, "charge_correction_eV": 3.16, "nearest_atoms": ["Ru 0.00 0.00 2.63", "Ga 0.00 1.63 1.09", "S 2.23 0.36 3.06", "S -2.24 0.36 3.05", "Ga 1.52 -1.55 1.51", "Ga -1.53 -1.55 1.51", "S 0.00 -3.09 2.53"]}], "lowest_neutral_shapes_of_the_search": [{"method": "r²SCAN+rVV10, roughly, in the small cell", "above_the_lowest_eV": 0.0, "net_spin_μB": 2, "structure": "One Ru lies 0.35 Å beyond the sheet's outer plane of atoms, in a hollow, with 3 S at 2.19, 2.47 and 2.49 Å and 3 Ga at 2.41 (×2) and 2.97 Å. Of the host's atoms, these have drawn apart: Ga–S from 2.33 to 3.05 Å and Ga–S from 2.33 to 3.06 Å."}, {"method": "r²SCAN+rVV10, roughly, in the small cell", "above_the_lowest_eV": 0.25, "net_spin_μB": 2, "structure": "One Ru lies 0.50 Å beyond the sheet's outer plane of atoms, in line with a site of Ga along the normal, with 1 Ga at 2.20 Å and 3 S at 2.35 Å. Of the host's atoms, these have drawn apart: Ga–S from 2.33 to 3.12 Å, Ga–S from 2.33 to 3.14 Å and Ga–S from 2.33 to 3.15 Å."}, {"method": "r²SCAN+rVV10, roughly, in the small cell", "above_the_lowest_eV": 0.27, "net_spin_μB": 2, "structure": "One Ru lies 0.89 Å beyond the sheet's outer plane of atoms, in line with a site of Ga along the normal, with 1 Ga at 2.27 Å and 3 S at 2.31 and 2.41 (×2) Å. Of the host's atoms, these have drawn apart: Ga–S from 2.33 to 3.02 Å."}, {"method": "r²SCAN+rVV10, roughly, in the small cell", "above_the_lowest_eV": 0.28, "net_spin_μB": 2, "structure": "One Ru lies 0.82 Å beyond the sheet's outer plane of atoms, in line with a site of Ga along the normal, with 1 Ga at 2.26 Å and 3 S at 2.32, 2.35 and 2.44 Å. Of the host's atoms, these have drawn apart: Ga–S from 2.33 to 2.83 Å and Ga–S from 2.33 to 3.03 Å."}], "run_times": ["r²SCAN+rVV10 single point in our DFT code (48 atoms): 14 s on 4 vCPUs (AMD EPYC).", "r²SCAN+rVV10 rough relaxations of the search, up to eight in turn, in our DFT code, 22 runs (49 atoms): 35 to 4,792 s each on 4 vCPUs (AMD EPYC 9755).", "relaxations with a learned potential, and not DFT (49 atoms): 11 s on one shared H100.", "r²SCAN+rVV10 single point in our DFT code, 7 runs (144 to 145 atoms): 38 to 310 s each on 16 vCPUs (AMD EPYC, AMD EPYC 9755).", "r²SCAN+rVV10 relaxation in our DFT code, 16 runs (145 atoms): 153 to 1,098 s each on 16 vCPUs (AMD EPYC 9755, Intel Xeon 6975P-C).", "HSE06 single point in our DFT code (144 atoms): 14 s on one H200.", "HSE06 relaxation in our DFT code, 19 runs (145 atoms): 14 to 48 s each on one H100.", "HSE06 search for a lower electronic state in our DFT code, 8 runs (145 atoms): 41 to 147 s each on one H100.", "r²SCAN+rVV10 search for a lower electronic state in our DFT code, 8 runs (145 atoms): 414 to 4,743 s each on 16 vCPUs (AMD EPYC 9755).", "screened hybrid single point in our DFT code (144 atoms): 35 s on one H200.", "screened hybrid single point with a search for a lower electronic state in our DFT code, 5 runs (145 atoms): 64 to 192 s each on one H100.", "rev-vdW-DF2 single point in our DFT code (144 atoms): 43 s on 16 vCPUs (AMD EPYC).", "rev-vdW-DF2 relaxation with a search for a lower electronic state in our DFT code, 5 runs (145 atoms): 227 to 651 s each on 16 vCPUs (AMD EPYC 9755).", "r²SCAN+rVV10 spin–orbit single point in our DFT code (144 atoms): 12 s on one H200.", "r²SCAN+rVV10 spin–orbit single point with a search for a lower electronic state in our DFT code, 5 runs (145 atoms): 26 to 69 s each on one H100."]}